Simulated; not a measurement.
{"formula": "NiSn2Te2F2", "space_group": "P-4m2", "property": "band gap", "method": {"name": "HSE06, without phonons or spin–orbit coupling, but for the values that name the coupling", "program": "dft", "known_error": "In our tests HSE06 closed several narrow gaps, of up to 0.3 eV, and an optical one of 0.75 eV. A zero can also be false where the real crystal has a lower symmetry."}, "notes": ["The calculation keeps the crystal's symmetry, so it could miss a gap that needs orbitals or charges to order, or atoms to pair."], "structure": {"cell": {"a": 4.012, "c": 9.201}, "sites": [["Ni", "1a", 0, 0, 0], ["Sn", "2g", 0, 0.5, 0.3365], ["Te", "2g", 0, 0.5, 0.8416], ["F", "1c", 0.5, 0.5, 0.5], ["F", "1d", 0, 0, 0.5]], "relaxed_in": "r²SCAN", "starting_structure": "a calculated one from the Open Quantum Materials Database"}, "values": {"band_gap_eV": 0.0, "band_gap_with_spin_orbit_eV": 0.0}, "ground_state": {"method": "r²SCAN", "program": "dft", "energy_above_hull_meV_per_atom": 209, "band_gap_eV": 0.0, "band_gap_with_spin_orbit_eV": 0.0, "magnetic_order": "none"}, "notes_on_the_results": {"notes": ["When HSE06 is made self-consistent with spin–orbit coupling, there is still no gap."]}, "run_times": {"this_property": ["HSE06 single point with band energies (7 atoms, 147 k-points, bands at 11 k-points): 29 s on 16 vCPUs (AMD EPYC).", "HSE06 single point (7 atoms, 147 k-points): 17 s on 16 vCPUs (AMD EPYC).", "r²SCAN+SOC single point with band energies (7 atoms, 192 k-points, with a search for the band edges over many further k-points): 17 s on 16 vCPUs (AMD EPYC).", "HSE06+SOC single point with band energies (7 atoms, 147 k-points, bands at 5 k-points): 3.8 min on 16 vCPUs (AMD EPYC).", "Together these used 78 vCPU-minutes."]}}